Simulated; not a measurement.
{"formula": "Ba3TlBr", "space_group": "P2_1/m", "property": "magnetic ground state among collinear orders", "method": {"name": "r²SCAN+rVV10", "program": "dft", "known_error": "On metals with no moment on V to Ni or in an f shell in our tests, it told rightly whether a magnet has a net moment or is an antiferromagnet in 4 of 7, gave moments to 7 of 18 that have no magnetic order, and made weak magnets' moments several times too large. Its competing phases and elements may have used any of our builds. Put on one zero, their energies agreed within 0.13 meV per atom in nine of ten, but about one magnetic run in fifty ended in another state."}, "notes": ["The moments are spins alone, and a site's is that within a sphere whose radius is about 0.4 of its atom's shortest bond.", "A label such as Ba1 counts that element's sites, in the structure's order.", "The values with spin–orbit coupling rest on a further run, with no atom moved and the spins started along c. All the others leave it out.", "The polarisation is averaged over about 0.1 eV.", "r²SCAN+rVV10 can give a metal moments that are too large, or that the real one lacks, and can choose the wrong order."], "caution": "Some of these results are doubtful; see the notes after them.", "structure": {"cell": {"a": 9.679, "b": 4.781, "c": 9.733, "beta": 105.17}, "sites": [["Ba", "2e", 0.0633, 0.25, 0.2608], ["Ba", "2e", 0.3189, 0.25, 0.9771], ["Ba", "2e", 0.6129, 0.25, 0.3821], ["Tl", "2e", 0.6689, 0.25, 0.7596], ["Br", "2e", 0.1364, 0.25, 0.6255]], "relaxed_in": "r²SCAN+rVV10", "starting_structure": "a calculated one from the Alexandria database"}, "values": {"magnetic_order": "ferrimagnetic", "kind_of_order_is_decided_in_this_method": false, "net_moment_μB_per_formula_unit": 0.44, "magnetisation_T": 0.024, "site_moments_μB": {"Ba1": 0.03, "Ba2": 0.09, "Tl": -0.15}, "spin_polarisation_at_fermi_level_percent": 52, "with_spin_orbit": {"net_spin_moment_μB_per_formula_unit": 0.5}, "without_it_on_the_same_k_points": {"net_spin_moment_μB_per_formula_unit": 0.48}, "list_of_orders": [{"order": "parallel spins", "energy_meV_per_magnetic_atom": 0}, {"order": "no moments", "energy_meV_per_magnetic_atom": 43}]}, "ground_state": {"method": "r²SCAN+rVV10", "program": "dft", "energy_above_hull_meV_per_atom": 12}, "notes_on_the_results": {"notes": ["A rougher run with slight opposed spins ended close enough in energy to parallel spins that those may not be the lowest, so the kind of order isn't decided.", "By their coarse meshes of k-points, the list's energies can be several meV off.", "Spins are opposed in all of the Ba2–Tl pairs at 3.48 Å and in none of the Ba2–Ba2 pairs at 4.17 Å.", "This is the lowest state found from seven collinear starts. The list's distances and energies, per magnetic atom, are from rougher runs with fewer k-points, on the structure relaxed from parallel spins. With the two compared states relaxed and with the full k-points, the best other state whose large spins aren't parallel lies 27 meV per magnetic atom higher. One rougher run, whose opposed spins are slight within the atomic spheres, ended 5.4 meV per magnetic atom above parallel spins, and isn't counted among the other states. So parallel spins may lead by less or not at all. The atoms that count as magnetic here are 1/3 of the Ba and all of the Tl."]}}